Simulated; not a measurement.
{"formula": "MoZn3", "space_group": "Cmmm", "property": "Bader charges", "method": {"name": "r²SCAN, with Bader's analysis of the density", "program": "our DFT code", "known_error": "In our tests on over 100 crystals, our DFT code's and VASP's mean charges of an element differed by 0.01 e in the median, and by about 0.3 e at most, in perchlorates, where our DFT code's match a calculation with all the electrons."}, "notes": ["Sites are numbered by element in the order of the structure's list, and are given only where an element's atoms differ by 0.05 e or more.", "A Bader charge is not an oxidation state: in a salt it's usually smaller, and in an alloy it also counts how the atoms share the space.", "Our own script averages the atoms' charges, and gives any maximum of the density on a bond between two like atoms of a non-metal or metalloid to those atoms.", "Electrons between the atoms, as in an electride, count as an atom's unless the density has a maximum there."], "structure": {"cell": {"a": 5.34, "b": 8.04, "c": 2.688}, "sites": [["Mo", "2a", 0, 0, 0], ["Zn", "2b", 0.5, 0, 0], ["Zn", "4f", 0.25, 0.25, 0.5]], "relaxed_in": "r²SCAN", "starting_structure": "a calculated one from the Alexandria database"}, "values": {"mean_charges_e": {"Mo": 0.14, "Zn": -0.05}, "charges_of_unlike_sites_e": {"Zn1": 0.06, "Zn2": -0.1}, "mean_basin_volumes_Å3": {"Mo": 16.6, "Zn": 13.7}}, "ground_state": {"method": "r²SCAN", "program": "our DFT code", "energy_above_hull_meV_per_atom": 110, "magnetic_order": "none"}, "notes_on_the_results": {"notes": ["The remaining notes are on the crystal's structure and ground state.", "The crystal lies 110 meV per atom above another structure of this formula, one from OQMD in space group Pm-3m."]}, "run_times": {"this_property": ["Our DFT code, r²SCAN single point with Bader charges (4 atoms, 3,672 k-points): 60 s on 4 vCPUs (Intel Xeon)."]}}